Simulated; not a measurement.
{"material": "amorphous La₀.₆Al₀.₄O₁.₅ on 4H-SiC", "family": "amorphous insulators on GaN and silicon carbide", "design": {"channel": "4H-SiC", "host": "La", "guest": "Al", "share": 0.4, "nitrogen": 0}, "what": "one cell of amorphous La₀.₆Al₀.₄O₁.₅", "formula": "Al16La24O60", "method": "Quenched from the melt with the learned potential PET-MAD, which also gave the vibrations, and relaxed with its cell in r²SCAN (our DFT code). The gap with vibrations is from one snapshot, so its difference from the gap at rest is noisy. A gap is at Γ. It passes over one filled level for every 20 anions, and up to as many empty ones that are spread over fewer than ten atoms. The optical permittivity is from r²SCAN in VASP.", "check_against_measurements": {"summary": "Barriers for holes were compared with 18 photoemission values from three groups, mostly of simple oxides on GaN. A change of insulator within one group's values was 0.63 eV off, against 1.03 eV for predicting no change, but among the metal oxides alone it was hardly better than predicting no change. Barriers for electrons failed the same check (1.6 eV off, no better than no change), and oxynitrides, the interface's own dipole and the other properties are unchecked.", "properties": {"barrier for holes": {"bar": "missed, with an error in a change of 0.63 eV, where 0.5 was allowed and predicting no change gives 1.03", "least_change_taken_as_resolved": "0.65 eV"}}, "failed": {"barrier for electrons": "an error in a change of 1.63 eV, against a bar of 0.50 and 1.60 for predicting no change"}}, "known_limit": "Against 12 measured cases on GaN and SiC, ten of this method's conduction edges were within about 0.8 eV, as often high as low. MgO's was about 3 eV too low, and that of an oxide of Al and Ti 1.5 eV too high. So a change in the barrier for electrons between insulators was no better than predicting none.", "caveats": ["By our own rule, a cell is partly crystallised if its cations' strongest Bragg peak is over half a perfect crystal's. Glassy ones have 0.15 to 0.4 of it, and some lie between.", "The hybrid's gaps of these glasses can miss those of real films by about 2 eV either way. Silica's is 9.9 eV against a measured 8.9 (Afanas'ev and Stesmans, 2000), and MgO's barriers on GaN are 2.3 eV for holes and 0.1 for electrons, against a measured 1.2 and 2.8 (Supardan and colleagues, 2019)."], "quench_ps": 13.8, "partly_crystallised": false, "density_g_cm3": 5.019, "optical_permittivity_zz": 3.531, "gap_ev": {"r2scan": 4.129, "hse06": 5.133, "dielectric_dependent_pbe0": 6.164, "dielectric_dependent_pbe0_with_vibrations": 5.976}, "cations": {"Al": {"anions_around": 4.062, "median_bond_angstrom": 1.766}, "La": {"anions_around": 6.667, "median_bond_angstrom": 2.487}}, "largest_force_left_ev_angstrom": 0.016, "structure_from_learned_potential": {"lattice_angstrom": [[11.573, 0.0, 0.0], [0.0, 11.573, 0.0], [0.0, 0.0, 11.573]], "sites_fractional": [["Al", 0.6236, 0.5773, 0.2781], ["Al", 0.0471, 0.0564, 0.557], ["Al", 0.0936, 0.3105, 0.1484], ["La", 0.2024, 0.6752, 0.1129], ["La", 0.0624, 0.0152, 0.8519], ["O", 0.9623, 0.992, 0.67], ["O", 0.1423, 0.7879, 0.6251], ["Al", 0.4366, 0.493, 0.7106], ["O", 0.6257, 0.4262, 0.8721], ["O", 0.0981, 0.4318, 0.5151], ["O", 0.3139, 0.1713, 0.9237], ["O", 0.7269, 0.943, 0.7215], ["O", 0.3756, 0.896, 0.6167], ["Al", 0.739, 0.3585, 0.8016], ["O", 0.9662, 0.5965, 0.7936], ["O", 0.8917, 0.0318, 0.9729], ["O", 0.2821, 0.4475, 0.3805], ["O", 0.9318, 0.746, 0.489], ["La", 0.6978, 0.9784, 0.9146], ["O", 0.4813, 0.8427, 0.127], ["La", 0.372, 0.9449, 0.9778], ["O", 0.7318, 0.8066, 0.0146], ["Al", 0.2244, 0.438, 0.6061], ["O", 0.0295, 0.2259, 0.8296], ["La", 0.8918, 0.5085, 0.2097], ["O", 0.7754, 0.9954, 0.4631], ["La", 0.4653, 0.4771, 0.0236], ["La", 0.793, 0.1121, 0.639], ["O", 0.0158, 0.6773, 0.2234], ["O", 0.9919, 0.8298, 0.8717], ["O", 0.6198, 0.4753, 0.1677], ["O", 0.1584, 0.8779, 0.1011], ["O", 0.3324, 0.6854, 0.9296], ["La", 0.1157, 0.7865, 0.42], ["O", 0.1443, 0.44, 0.7357], ["La", 0.3569, 0.0704, 0.5163], ["La", 0.454, 0.8236, 0.3334], ["La", 0.7375, 0.6102, 0.882], ["O", 0.3423, 0.0746, 0.1444], ["O", 0.5293, 0.9843, 0.4452], ["La", 0.7923, 0.8073, 0.3699], ["O", 0.2805, 0.6948, 0.3275], ["O", 0.1259, 0.5572, 0.9595], ["O", 0.5313, 0.412, 0.6144], ["O", 0.8631, 0.4121, 0.8745], ["Al", 0.2371, 0.8982, 0.6748], ["Al", 0.6051, 0.764, 0.0892], ["La", 0.9388, 0.8206, 0.0702], ["O", 0.2369, 0.3036, 0.1028], ["O", 0.5066, 0.1635, 0.6443], ["La", 0.1758, 0.0299, 0.2362], ["O", 0.2331, 0.8996, 0.8246], ["O", 0.4967, 0.5789, 0.3602], ["Al", 0.3543, 0.5624, 0.3139], ["O", 0.216, 0.2367, 0.3738], ["O", 0.6747, 0.2059, 0.4851], ["O", 0.6817, 0.0953, 0.2702], ["O", 0.8099, 0.2921, 0.1836], ["O", 0.5191, 0.8456, 0.8526], ["La", 0.1757, 0.6537, 0.7893], ["La", 0.8815, 0.2315, 0.9969], ["La", 0.9136, 0.7867, 0.6893], ["O", 0.0156, 0.3839, 0.0376], ["O", 0.7725, 0.3901, 0.6569], ["O", 0.4741, 0.2661, 0.4108], ["O", 0.6232, 0.7484, 0.479], ["Al", 0.6497, 0.0673, 0.4144], ["La", 0.6165, 0.2796, 0.2306], ["La", 0.9732, 0.3614, 0.6677], ["La", 0.8884, 0.1092, 0.3046], ["O", 0.7487, 0.5476, 0.362], ["O", 0.3059, 0.3133, 0.5776], ["O", 0.968, 0.1883, 0.5454], ["O", 0.6518, 0.7171, 0.2255], ["O", 0.3844, 0.4106, 0.8317], ["O", 0.4803, 0.2807, 0.0755], ["O", 0.8939, 0.9269, 0.2356], ["O", 0.0548, 0.3957, 0.2679], ["O", 0.7359, 0.6848, 0.6969], ["Al", 0.3491, 0.204, 0.0722], ["Al", 0.3364, 0.3149, 0.4297], ["Al", 0.5497, 0.2731, 0.5482], ["La", 0.5008, 0.2274, 0.837], ["O", 0.0346, 0.1712, 0.1586], ["O", 0.7295, 0.2074, 0.827], ["O", 0.5096, 0.6227, 0.7517], ["O", 0.3151, 0.5532, 0.6388], ["O", 0.5629, 0.6542, 0.9884], ["O", 0.8835, 0.5967, 0.027], ["Al", 0.9767, 0.5155, 0.9328], ["Al", 0.4702, 0.7056, 0.8738], ["O", 0.5301, 0.0683, 0.9436], ["Al", 0.1413, 0.3734, 0.3843], ["La", 0.673, 0.5579, 0.5543], ["La", 0.5702, 0.8411, 0.6462], ["La", 0.1914, 0.3346, 0.8944], ["O", 0.2902, 0.9341, 0.3738], ["O", 0.1835, 0.0362, 0.6262], ["O", 0.051, 0.9947, 0.4179], ["O", 0.3464, 0.5441, 0.1645]]}, "structure_after_r2scan": {"lattice_angstrom": [[11.91, -0.001, 0.155], [-0.001, 11.393, -0.151], [0.155, -0.151, 11.525]], "sites_fractional": [["Al", 0.6176, 0.5842, 0.281], ["Al", 0.0426, 0.054, 0.555], ["Al", 0.0912, 0.311, 0.1525], ["La", 0.2017, 0.6789, 0.1115], ["La", 0.063, 0.0105, 0.8422], ["O", 0.9576, 0.988, 0.6668], ["O", 0.1384, 0.7819, 0.6187], ["Al", 0.4366, 0.4941, 0.7077], ["O", 0.6301, 0.4206, 0.8782], ["O", 0.1073, 0.4314, 0.5223], ["O", 0.3209, 0.1725, 0.9223], ["O", 0.7192, 0.9503, 0.7175], ["O", 0.3698, 0.8968, 0.6069], ["Al", 0.7452, 0.3499, 0.8134], ["O", 0.9735, 0.5767, 0.7921], ["O", 0.8959, 0.0235, 0.9699], ["O", 0.2831, 0.4496, 0.3762], ["O", 0.9241, 0.7338, 0.4877], ["La", 0.6979, 0.9803, 0.912], ["O", 0.4814, 0.8477, 0.124], ["La", 0.3741, 0.9454, 0.9698], ["O", 0.7309, 0.8061, 0.0143], ["Al", 0.2302, 0.4359, 0.6093], ["O", 0.0389, 0.2256, 0.8372], ["La", 0.8943, 0.5084, 0.2176], ["O", 0.7677, 0.9974, 0.4586], ["La", 0.4691, 0.4793, 0.0243], ["La", 0.7919, 0.1187, 0.6337], ["O", 0.0162, 0.6794, 0.2324], ["O", 0.0036, 0.8168, 0.8662], ["O", 0.6138, 0.4795, 0.1677], ["O", 0.1503, 0.8797, 0.1037], ["O", 0.3371, 0.6915, 0.9264], ["La", 0.1009, 0.7808, 0.4093], ["O", 0.1547, 0.4344, 0.7413], ["La", 0.352, 0.0767, 0.5174], ["La", 0.4443, 0.83, 0.3265], ["La", 0.7416, 0.6061, 0.8966], ["O", 0.3399, 0.0712, 0.1382], ["O", 0.5282, 0.9844, 0.4415], ["La", 0.787, 0.8038, 0.3732], ["O", 0.2715, 0.6996, 0.3217], ["O", 0.1232, 0.5639, 0.9624], ["O", 0.5336, 0.4134, 0.6112], ["O", 0.8633, 0.4068, 0.8874], ["Al", 0.233, 0.8939, 0.6631], ["Al", 0.6048, 0.7692, 0.0904], ["La", 0.9397, 0.8243, 0.0679], ["O", 0.2312, 0.2963, 0.1078], ["O", 0.504, 0.1631, 0.6414], ["La", 0.1769, 0.0386, 0.2384], ["O", 0.2329, 0.8967, 0.8149], ["O", 0.4848, 0.5972, 0.3499], ["Al", 0.3483, 0.5679, 0.3077], ["O", 0.2215, 0.2353, 0.3721], ["O", 0.6704, 0.209, 0.4816], ["O", 0.6809, 0.0959, 0.2654], ["O", 0.8109, 0.2961, 0.1858], ["O", 0.5189, 0.8476, 0.847], ["La", 0.1765, 0.6603, 0.7929], ["La", 0.8908, 0.2268, 0.0004], ["La", 0.9175, 0.7763, 0.6871], ["O", 0.0192, 0.3877, 0.0444], ["O", 0.7795, 0.3716, 0.6667], ["O", 0.4752, 0.2663, 0.4047], ["O", 0.6345, 0.7409, 0.4957], ["Al", 0.6459, 0.0685, 0.4096], ["La", 0.6173, 0.281, 0.2258], ["La", 0.9796, 0.3696, 0.6799], ["La", 0.8824, 0.1098, 0.304], ["O", 0.7393, 0.5496, 0.3605], ["O", 0.3128, 0.3127, 0.5714], ["O", 0.9671, 0.1886, 0.5479], ["O", 0.6468, 0.7259, 0.2283], ["O", 0.3905, 0.4116, 0.8312], ["O", 0.4745, 0.283, 0.0814], ["O", 0.8833, 0.9249, 0.2351], ["O", 0.0545, 0.3943, 0.278], ["O", 0.7506, 0.6715, 0.7129], ["Al", 0.3482, 0.2047, 0.0734], ["Al", 0.3402, 0.3176, 0.4216], ["Al", 0.5458, 0.2726, 0.5437], ["La", 0.5047, 0.2288, 0.8362], ["O", 0.0301, 0.1711, 0.1613], ["O", 0.7354, 0.1978, 0.8375], ["O", 0.5147, 0.6212, 0.7456], ["O", 0.317, 0.5538, 0.6433], ["O", 0.5622, 0.6587, 0.9863], ["O", 0.8882, 0.5998, 0.0344], ["Al", 0.9799, 0.5145, 0.9389], ["Al", 0.4745, 0.7051, 0.87], ["O", 0.5316, 0.0697, 0.9416], ["Al", 0.146, 0.3733, 0.3871], ["La", 0.6801, 0.5557, 0.5683], ["La", 0.5623, 0.8563, 0.6416], ["La", 0.1985, 0.3347, 0.8986], ["O", 0.2915, 0.9475, 0.3693], ["O", 0.1757, 0.0335, 0.6216], ["O", 0.0464, 0.9911, 0.4133], ["O", 0.3393, 0.5436, 0.1583]]}, "run_times": ["r²SCAN and HSE06 on the channel's crystal in our DFT code (8 atoms): 8 s on 16 vCPUs (Intel Xeon).", "melt, quench and vibrations of the glass with PET-MAD, 6 runs (100 atoms): 806 to 864 s each on 4 vCPUs (Intel Xeon).", "r²SCAN relaxation of the glass in our DFT code, 6 runs (100 atoms): 93 to 363 s each on 16 vCPUs (AMD EPYC, Intel Xeon).", "levels of the glass in our DFT code, once with HSE06 and twice with dielectric-dependent PBE0, 6 runs (100 atoms): 216 to 385 s each on 16 vCPUs (AMD EPYC).", "melt and quench of the insulator on the channel with PET-MAD, 10 runs (275 atoms): 606 to 1,588 s each on 16 vCPUs (AMD EPYC, Intel Xeon).", "r²SCAN relaxation of the stack in our DFT code, 10 runs (371 atoms): 227 to 747 s each on 16 vCPUs (AMD EPYC, Intel Xeon)."]}